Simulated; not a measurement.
{"formula": "ZrFe3Si2", "space_group": "C2/m", "property": "altermagnetism and spin splitting", "method": {"name": "r²SCAN", "program": "dft", "known_error": "Its classing of a given order agreed with a second analysis for all 137 antiferromagnets in our tests, so it is as sure as the calculated order and structure."}, "notes": ["These values belong to the calculated collinear order, which may well not be the real one, and another order would have others.", "In the calculated order, spins are parallel out to 2.69 Å, and opposed in all of the Fe4–Fe4 pairs at 2.86 Å and in none of the Fe2–Fe5 pairs at 2.88 Å. An element's sites are numbered as they come in the structure. The real crystal's pattern can be another.", "The remaining notes are on the crystal's structure and ground state.", "r²SCAN puts the magnetic metals Cr, Fe and Co too low in energy beside many of their compounds, so one that has been made can seem unstable, most of all where that element is among its competing phases.", "r²SCAN can give a metal moments that are too large, or that the real one lacks, and can choose the wrong order."], "values": {"is_altermagnet": false, "largest_spin_moment_within_a_sphere_μB": 2.57}, "structure": {"cell": {"a": 15.465, "b": 3.825, "c": 8.81, "beta": 108.68}, "sites": [["Zr", "2a", 0, 0, 0], ["Zr", "4i", 0.1548, 0, 0.7269], ["Fe", "2d", 0, 0.5, 0.5], ["Fe", "4i", 0.0433, 0, 0.3646], ["Fe", "4i", 0.2049, 0, 0.3983], ["Fe", "4i", 0.3216, 0, 0.0224], ["Fe", "4i", 0.3726, 0, 0.788], ["Si", "4i", 0.2014, 0, 0.1258], ["Si", "4i", 0.3578, 0, 0.5137], ["Si", "4i", 0.4639, 0, 0.2097]], "relaxed_in": "r²SCAN", "starting_structure": "a calculated one from the Alexandria database"}, "ground_state": {"method": "r²SCAN", "program": "dft", "energy_above_hull_meV_per_atom": 28, "magnetic_order": "antiferromagnetic"}, "notes_on_the_results": {"notes": ["It isn't an altermagnet, since a translation takes one spin's atoms to the other's, which makes the two spins' bands the same at every k-point. None of the orders that were searched is one."]}}